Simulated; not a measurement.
{"formula": "CrHf3S8", "space_group": "R-3m", "property": "altermagnetism and spin splitting", "method": {"name": "r²SCAN+rVV10", "program": "dft", "known_error": "Its classing of a given order agreed with a second analysis for all 137 antiferromagnets in our tests, so it is as sure as the calculated order and structure."}, "notes": ["The values leave out spin–orbit coupling.", "The remaining notes are on the crystal's structure and ground state.", "Without a U, r²SCAN+rVV10 can turn an insulating sulfide or selenide with moments into a metal, as r²SCAN did GaV₄S₈ in our tests, though most such metals had no gap in HSE06 either.", "r²SCAN+rVV10 can give a metal moments that are too large, or that the real one lacks, and can choose the wrong order."], "caution": "The crystal's structure or ground state is in some doubt; see the notes after the results.", "values": {"is_altermagnet": false, "largest_spin_moment_within_a_sphere_μB": 2.63}, "structure": {"cell": {"a": 7.136, "c": 17.612}, "sites": [["Cr", "3a", 0, 0, 0], ["Hf", "9e", 0.5, 0, 0], ["S", "6c", 0, 0, 0.25], ["S", "18h", 0.1605, 0.8395, 0.08]], "relaxed_in": "r²SCAN+rVV10", "starting_structure": "a calculated one from the Alexandria database"}, "ground_state": {"method": "r²SCAN+rVV10", "program": "dft", "energy_above_hull_meV_per_atom": 92, "magnetic_order": "antiferromagnetic", "kind_of_order_is_decided_in_this_method": false}, "notes_on_the_results": {"notes": ["In the calculated order, spins are parallel out to 7.14 Å, and opposed in all of the Cr–Cr pairs at 7.17 Å and in all at 10.12 Å. The real crystal's pattern can be another.", "It isn't an altermagnet, since a translation takes one spin's atoms to the other's, which makes the two spins' bands the same at every k-point. None of the orders that were searched is one.", "The remaining notes are on the crystal's structure and ground state.", "The magnetic order is undecided, since the lowest states are too close to rank with confidence.", "The ground state's Fermi level lies about 0.3 eV below a gap of about 1.3 eV, with 2 holes between them for every 24 atoms."]}}